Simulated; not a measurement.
{"molecule": "CrCp", "what": "The cross section and rate for the ionisation of (cyclopentadienyl)chromium by electrons, with its polarisability, in the gas", "formula": "C5H5Cr", "ligands": {"Cp": "cyclopentadienyl"}, "about": "Each species is calculated as one molecule in vacuum, in its lowest form found. Molecules are chosen to fill series, and some have never been made.", "series": ["The ions of MCp, in the gas", "The ions of CrX, in the gas"], "method": {"structure": "The lowest form found of the neutral, a sextet, from starts that the learned potential OrbMol-v2 proposed. It was relaxed in ωB97X-D3(BJ), in PySCF.", "cross_section": "The binary-encounter-Bethe (BEB) model of Kim and Rudd (Phys. Rev. A 50, 3954), a formula with no fitted constant, on the binding and kinetic energies of Hartree–Fock orbitals from PySCF 2.15.1. Those are in def2-TZVP. The level with the largest share (84%) of the orbital that ωB97X-D3(BJ)'s ion lacks is moved to ωB97M-V's vertical ionisation energy, as is any that lies above that, and the others keep Hartree–Fock's energies, which are often too deep. The rates depend strongly on those levels, so they're rougher than the peak. It's the total over all the ions that a collision gives, but leaves out excitation followed by autoionisation. Orbitals of like energies are listed together. Atoms beyond Ne have that basis uncontracted, and SBKJC core potentials, after Huo and Kim (Chem. Phys. Lett. 319, 576). Ionisation from those cores is left out.", "on_G₀W₀'s_levels": "The same sum, on ωB97X-D3(BJ)'s orbitals in that basis, with their binding energies from PySCF's G₀W₀ (density-fitted, by analytic continuation), and with no level moved. Each estimates a band of the photoelectron spectrum, without spin–orbit coupling, though beyond about 20 eV a real band often breaks up into satellites. Levels that DFT puts deeper than 40 eV only keep DFT's energies, and are marked so. A level's make-up is Löwdin's, in the free atoms' orbitals. Each spin has levels of its own, which only roughly stand for the ion's multiplets.", "dipole_and_polarisability": "ωB97M-V without its VV10 term, in PySCF, with all electrons in x2c-TZVPPall and diffuse functions. The polarisability is the electronic part alone, from the dipole in small static fields."}, "checks_against_measurements": ["On 1 measured peak cross section of a transition metal's compound, BEB on Hartree–Fock's levels is off by 0.30 Å² (2.0%), but that is too few to judge. BEB on G₀W₀'s levels is off by 9.7%.", "The rates, and the cross sections away from the peak, aren't checked.", "On 23 measured first photoelectron bands of transition metals' compounds (mostly closed shells), G₀W₀ is off by a mean of 0.25 eV (2.6%) and at most 0.7 eV, which passes the limit of 5% that was set beforehand. Their deeper levels aren't checked.", "On 16 measured polarisabilities (of hydrides, halides, three metallocenes and OsO4), ωB97M-V is off by a mean of 0.31 Å³ (3.6%), which passes the limit of 6% that was set beforehand, as do its trends. It had no case like this one, so this counts as unchecked."], "vertical_ionisation_energy_eV": {"ωB97M-V": 6.41, "PBE0-D3(BJ)": 6.39, "r²SCAN-D4": 6.42, "B2GP-PLYP-D3(BJ)": 6.44, "CCSD(T)": 6.42}, "Hartree–Fock_orbitals_[binding_eV,kinetic_eV,electrons]": [[7.0, 52.3, 2, "moved to the ionisation energy"], [8.1, 29.3, 2], [9.8, 125.2, 1], [10.1, 130.1, 2], [10.7, 104.9, 2], [13.6, 36.8, 4], [13.7, 25.6, 2], [14.4, 35.2, 4], [18.6, 26.2, 2], [19.4, 35.5, 4], [25.4, 41.1, 4], [31.0, 38.4, 2], [50.6, 81.4, 3], [62.6, 82.7, 3], [86.4, 44.8, 1], [96.3, 45.1, 1], [304.8, 435.9, 10]], "BEB_cross_section_Å²": {"8 eV": 0.427, "10 eV": 1.41, "12 eV": 2.48, "15 eV": 4.17, "20 eV": 7.25, "30 eV": 11.6, "50 eV": 15.1, "70 eV": 15.9, "100 eV": 15.5, "200 eV": 12.4, "500 eV": 7.46, "1000 eV": 4.57}, "its_peak": {"eV": 74, "Å²": 15.9}, "BEB_rate_coefficient_for_Maxwellian_electrons_m³_per_s": {"kT = 2 eV": {"value": 1.6e-15, "with_the_methods'_highest_and_lowest_ionisation_energies": [1.6e-15, 1.6e-15]}, "kT = 3 eV": {"value": 7.5e-15, "with_the_methods'_highest_and_lowest_ionisation_energies": [7.4e-15, 7.5e-15]}, "kT = 5 eV": {"value": 3.2e-14, "with_the_methods'_highest_and_lowest_ionisation_energies": [3.2e-14, 3.3e-14]}, "kT = 10 eV": {"value": 1.3e-13, "with_the_methods'_highest_and_lowest_ionisation_energies": [1.3e-13, 1.3e-13]}}, "on_G₀W₀'s_levels": {"G₀W₀_levels_[binding_eV,kinetic_eV,electrons,make-up]": [[6.4, 88.9, 2, "49% Cr 3d, 47% C 2p"], [7.4, 120.8, 1, "88% Cr 3d"], [7.6, 130.6, 2, "97% Cr 3d"], [8.2, 32.3, 2, "93% C 2p"], [9.0, 71.5, 2, "53% C 2p, 45% Cr 3d"], [12.5, 37.3, 4, "79% C 2p"], [12.6, 26.0, 2, "92% C 2p"], [13.2, 35.8, 4, "70% C 2p, 27% H 1s"], [17.0, 26.5, 2, "56% C 2p, 30% H 1s"], [17.4, 36.3, 4, "48% C 2p, 25% C 2s"], [21.8, 41.9, 4, "55% C 2s, 29% C 2p"], [26.2, 39.0, 2, "64% C 2s, 24% C 2p"], [47.2, 81.5, 3, "100% Cr 3p", "DFT's"], [52.7, 82.8, 3, "100% Cr 3p", "DFT's"], [77.4, 44.7, 1, "99% Cr 3s", "DFT's"], [82.4, 45.2, 1, "99% Cr 3s", "DFT's"], [279.0, 435.4, 10, "99% C 1s", "DFT's"]], "BEB_cross_section_Å²": {"8 eV": 0.329, "10 eV": 1.42, "12 eV": 2.57, "15 eV": 4.78, "20 eV": 8.35, "30 eV": 13.3, "50 eV": 17.2, "70 eV": 18.0, "100 eV": 17.5, "200 eV": 14.1, "500 eV": 8.44, "1000 eV": 5.17}, "its_peak": {"eV": 73, "Å²": 18.0}, "BEB_rate_coefficient_for_Maxwellian_electrons_m³_per_s": {"kT = 2 eV": 1.6e-15, "kT = 3 eV": 7.9e-15, "kT = 5 eV": 3.6e-14, "kT = 10 eV": 1.5e-13}, "agreement": "Its first level, at 6.42 eV, is within 1% of ωB97M-V's vertical ionisation energy without its spin–orbit shift. Its peak is 13% above that on Hartree–Fock's levels, and its rate at kT = 3 eV is 6% above theirs."}, "in_ωB97M-V": {"dipole_moment_D": 3.14, "mean_polarisability_Å³": "It has no value, since the dipole didn't change linearly with the field."}, "atoms_in_ωB97X-D3(BJ)_Å": "Cr 0.000 0.000 0.000; C 0.248 1.616 -1.687; C -0.896 1.964 -0.922; C -0.466 2.266 0.397; C 0.943 2.104 0.447; C 1.385 1.702 -0.841; H 0.257 1.364 -2.738; H -1.911 2.025 -1.289; H -1.097 2.596 1.210; H 1.573 2.289 1.305; H 2.410 1.527 -1.135", "run_times": ["ωB97X-D3(BJ) relaxations of a neutral species, with its vibrations, and its single points in four functionals and with spin–orbit coupling, and its ions at that structure, its Hartree–Fock orbitals and its dipole in small fields, in PySCF (11 atoms): 972 s on 8 vCPUs (AMD EPYC).", "ωB97X-D3(BJ) single points of a neutral and its cation, with the neutral's Hartree–Fock orbitals and G0W0 levels, in PySCF (11 atoms): 176 s on 4 vCPUs (AMD EPYC)."]}